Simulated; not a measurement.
{"formula": "YHf", "space_group": "P-6m2", "property": "relaxed structure and formation energy", "method": {"name": "r²SCAN", "program": "dft", "known_error": "On alloys and other crystals with few anions or none in our tests, it missed measured formation enthalpies by 0.05 eV per atom and volumes by 1.5% on average. Its competing phases and elements may have used any of our builds. Put on one zero, their energies agreed within 0.13 meV per atom in nine of ten, but about one magnetic run in fifty ended in another state."}, "notes": ["A learned potential took the relaxation's first steps, and DFT finished it. No distortion of lower symmetry was looked for, except any that an order of spins or orbitals brings, so the crystal may be unstable against one.", "The values with spin–orbit coupling rest on a further run, with no atom moved. All the others leave it out.", "The hull is built from a list of measured and predicted phases of these elements, in the same method. Most of those were relaxed by a learned potential and then loosely by DFT, which in a few left the potential's cell as it was.", "In our tests the cohesive energies of 22 transition metals missed by 0.4 eV per atom on average, and a compound carries its elements' errors in proportion.", "The states at the Fermi level are averaged over about 0.1 eV.", "The formation energy is relative to hcp Y (ferromagnetic in r²SCAN, unlike the real metal; the moments lower that metal by about 40 meV per Y atom) and hcp Hf.", "Our list of phases has no other structure of this formula, so none was compared."], "values": {"formation_energy_eV_per_atom": 0.204, "energy_above_hull_meV_per_atom": 204, "cohesive_energy_eV_per_atom": 5.04, "band_gap_eV": 0.0, "states_at_fermi_level_per_eV_per_atom": 1.33, "unenhanced_sommerfeld_coefficient_mJ_per_K2_per_mol_of_atoms": 3.14, "density_g_per_cm3": 8.32, "volume_Å3_per_atom": 26.68, "magnetic_order": "none", "formation_energy_with_spin_orbit_eV_per_atom": 0.202, "band_gap_with_spin_orbit_eV": 0.0, "states_at_fermi_level_with_spin_orbit_per_eV_per_atom": 1.3, "dimensions_of_bonding": 3, "is_polar": false, "nearest_neighbours_Å": {"Y–Hf": 3.32}, "neighbours": {"Y": "6 Hf at 3.32 Å and 6 Y at 3.39 Å [anticuboctahedron]", "Hf": "6 Y at 3.32 Å and 6 Hf at 3.39 Å [anticuboctahedron]"}, "lowest_mixture_of_other_formulas": [{"formula": "Hf", "share_of_atoms": 0.5}, {"formula": "Y", "share_of_atoms": 0.5}], "energy_above_that_mixture_meV_per_atom": 204}, "structure": {"cell": {"a": 3.394, "c": 5.348}, "sites": [["Y", "1a", 0, 0, 0], ["Hf", "1d", "1/3", "2/3", 0.5]], "relaxed_in": "r²SCAN", "before_relaxation": {"source": "a calculated one from the Open Quantum Materials Database", "space_group": "P-6m2", "cell": {"a": 3.378, "c": 5.346}, "sites": [["Y", "1a", 0, 0, 0], ["Hf", "1d", "1/3", "2/3", 0.5]]}}, "notes_on_the_results": {"notes": ["No lower state came from starting with parallel or opposed spins. The first, coarse run had moments, which died in the relaxation."]}, "run_times": {"relaxation_and_ground_state": ["The learned potential PET-MAD, first guess at the structure, which DFT may not use (2 atoms): 12 s on 4 vCPUs (AMD EPYC).", "r²SCAN single point, 13 runs: from 6 s (2 atoms, 1,176 k-points, light settings) to 46 s (4 atoms, 784 k-points, spin-polarised, light settings) on 4 vCPUs (Intel Xeon), summing to 4.3 min.", "r²SCAN single point (4 atoms, 784 k-points, spin-polarised, light settings): 23 s on 16 vCPUs (Intel Xeon).", "r²SCAN relaxation, 3 runs (2 atoms): from 25 s (5,200 k-points, 4 steps) to 54 s (2,025 k-points, spin-polarised, 5 steps) on 4 vCPUs (Intel Xeon), summing to 1.9 min.", "r²SCAN single point with band energies (2 atoms, 1,152 k-points, bands at 300 k-points): 14 s on 4 vCPUs (Intel Xeon).", "r²SCAN single point with density of states (2 atoms, 3,179 k-points): 16 s on 4 vCPUs (Intel Xeon).", "r²SCAN+SOC single point with density of states (2 atoms, 3,179 k-points): 19 s on 16 vCPUs (Intel Xeon).", "Together these used 39 vCPU-minutes."]}}